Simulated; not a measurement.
{"formula": "Ra2Cu2US5", "space_group": "C2/m", "property": "relaxed structure and formation energy", "method": {"name": "r²SCAN", "program": "dft", "known_error": "On compounds of Pa to Cm in our tests, with or without rVV10, it missed over 50 measured formation enthalpies by 0.07 to 0.08 eV per atom and 147 volumes by 2.2% on average."}, "notes": ["DFT took every step of the relaxation. No distortion of lower symmetry was looked for, except any that an order of spins or orbitals brings, so the crystal may be unstable against one.", "The values with spin–orbit coupling rest on a further run, with no atom moved and the spins started along c. All the others leave it out. With Pa to Cm we haven't tested the coupling's effect on the formation energy against measurement, and it can differ much between functionals and between programs.", "The hull is built from a list of measured and predicted phases of these elements, in the same method. Most of those were relaxed by a learned potential and then loosely by DFT, which in a few left the potential's cell as it was.", "In our tests the cohesive energies of 22 transition metals missed by 0.4 eV per atom on average, and a compound carries its elements' errors in proportion.", "In our tests the cohesive energies of Th to Cm missed by up to 1 eV per atom.", "A label such as S1 counts that element's sites, in the structure's order.", "The formation energy is relative to bcc Ra, fcc Cu, α-U and orthorhombic S₈.", "Our list of phases has no other structure of this formula, so none was compared.", "Nearly all the compounds of Ra from which the hull is built are copies of like elements' compounds, so a missing competing phase is likelier than usual.", "A partly filled 5f shell has several states in r²SCAN, and a calculation can end in one that is up to 0.1 eV per atom above the lowest, with another gap and another ranking of the magnetic orders.", "The moments on uranium are the spins alone, without the orbital moment, which opposes the spin and is usually as large or larger. The real moments on uranium, and their order, may be quite different, or they may vanish.", "Radium and uranium have no stable isotopes, so this crystal is radioactive.", "Its gap is called direct or indirect in the zone of the magnetic cell, which is twice as large as the crystal's primitive cell and folds its bands. r²SCAN puts the filled 5f levels of uranium too high and the empty ones too low, so the real gap may be much wider than r²SCAN's.", "r²SCAN can choose the wrong magnetic order, or give one to a crystal that really has none."], "caution": "Some of these results are doubtful; see the notes after them.", "values": {"formation_energy_eV_per_atom": -1.654, "energy_above_hull_meV_per_atom": 0, "cohesive_energy_eV_per_atom": 4.75, "band_gap_eV": 0.63, "gap_is_direct": false, "least_direct_gap_eV": 0.82, "density_g_per_cm3": 6.62, "volume_Å3_per_atom": 24.53, "magnetic_order": "antiferromagnetic", "kind_of_order_is_decided_in_this_method": false, "net_moment_μB_per_formula_unit": 0.0, "formation_energy_with_spin_orbit_eV_per_atom": -1.652, "band_gap_with_spin_orbit_eV": 0.54, "dimensions_of_bonding": 3, "is_polar": false, "nearest_neighbours_Å": {"Cu–S": 2.31, "U–S": 2.68, "Ra–S": 3.15}, "neighbours": {"Ra": "8 S at 3.15 to 3.51 Å", "Cu": "4 S (1 at 2.31, 1 at 2.34 and 2 at 2.39 Å) and 2 U at 3.29 Å [CuS₄ tetrahedron, angles 106 to 120°]", "U": "6 S (2 at 2.68 and 4 at 2.78 Å) and 4 Cu at 3.29 Å [US₆ octahedron, angles 84 to 96°]", "S1": "2 Cu at 2.31 Å (180° apart) and 4 Ra at 3.15 Å", "S2": "2 Cu at 2.39 Å (120° apart), 1 U at 2.68 Å and 3 Ra (2 at 3.31 and 1 at 3.51 Å)", "S3": "1 Cu at 2.34 Å, 2 U at 2.78 Å and 3 Ra (1 at 3.44 and 2 at 3.48 Å)"}, "shortest_distances_of_other_pairs_Å": {"Ra–Cu": 3.79}, "lowest_mixture_of_other_formulas": [{"formula": "RaUS3", "space_group": "Pnma", "share_of_atoms": 0.417, "formation_energy_eV_per_atom": -2.099, "structure_is_by_analogy": true}, {"formula": "RaCu3S3", "space_group": "Pm-3n", "share_of_atoms": 0.35, "formation_energy_eV_per_atom": -0.905, "structure_is_by_analogy": true}, {"formula": "Ra4US6", "space_group": "R-3c", "share_of_atoms": 0.183, "formation_energy_eV_per_atom": -2.208, "structure_is_by_analogy": true}, {"formula": "Cu", "share_of_atoms": 0.05}], "energy_above_that_mixture_meV_per_atom": -58}, "structure": {"cell": {"a": 13.974, "b": 4.131, "c": 9.428, "beta": 115.67}, "sites": [["Ra", "4i", 0.1783, 0, 0.6995], ["Cu", "4i", 0.4508, 0, 0.7043], ["U", "2a", 0, 0, 0], ["S", "2d", 0, 0.5, 0.5], ["S", "4i", 0.1376, 0, 0.3047], ["S", "4i", 0.3917, 0, 0.0639]], "relaxed_in": "r²SCAN", "before_relaxation": {"source": "a guess, made by putting other elements into another crystal's structure, with its cell estimated from like compounds, by learned potentials and a fit to DFT's volumes", "space_group": "C2/m", "cell": {"a": 13.97, "b": 4.164, "c": 9.463, "beta": 115.72}, "sites": [["Ra", "4i", 0.1763, 0, 0.6962], ["Cu", "4i", 0.4481, 0, 0.7032], ["U", "2a", 0, 0, 0], ["S", "2d", 0, 0.5, 0.5], ["S", "4i", 0.1429, 0, 0.3064], ["S", "4i", 0.3891, 0, 0.065]]}}, "notes_on_the_results": {"notes": ["Its opposed spins lie so far apart that its lead over parallel ones probably comes from another filling of the orbitals, and not from their coupling, so the kind of order isn't decided.", "Through its 8 S, Ra shares faces with 2 Ra, edges with 5 Ra, 5 Cu and 3 U, and corners with 2 Ra, 3 Cu and 3 U. Through its 4 S, Cu shares edges with 5 Ra and 2 U, and corners with 3 Ra and 3 Cu (Cu–S–Cu 120 to 180°). Through its 6 S, U shares edges with 6 Ra, 4 Cu and 2 U, and corners with 6 Ra.", "The relaxed crystal is itself among the listed phases, one built by analogy with a form of Ba₂Cu₂US₅."]}, "run_times": {"relaxation_and_ground_state": ["r²SCAN single point, 4 runs (10 atoms): from 17 s (81 k-points, light settings) to 4.3 min (48 k-points, spin-polarised) on 4 vCPUs (Intel Xeon), summing to 8.7 min.", "r²SCAN single point, 13 runs (spin-polarised): from 41 s (10 atoms, 120 k-points, light settings) to 5.0 min (40 atoms, 36 k-points, light settings) on 16 vCPUs (Intel Xeon), summing to 18 min.", "r²SCAN relaxation, 2 runs (10 atoms, spin-polarised): 2.0 min (81 k-points, 6 steps) and 3.9 min (192 k-points, 5 steps) on 16 vCPUs (Intel Xeon).", "r²SCAN single point with band energies, 3 runs (20 atoms, spin-polarised): from 2.3 min (36 k-points, bands at 11 k-points) to 3.4 min (96 k-points, bands at 90 k-points) on 16 vCPUs (Intel Xeon), summing to 8.4 min.", "r²SCAN+SOC single point with band energies (20 atoms, 36 k-points, bands at 11 k-points): 28 min on 16 vCPUs (Intel Xeon).", "Together these used 17 vCPU-hours."]}}